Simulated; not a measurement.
{"material": "amorphous Sn₅₁In₄₉ oxide", "family": "amorphous oxide semiconductors", "design": {"base": "Sn", "second": "In", "second_percent": 49, "third": null, "third_percent": 0, "fourth": null, "fourth_percent": 0}, "nominal_atomic_percent": {"In": 17.79, "O": 63.7, "Sn": 18.51}, "method": "One cell of this glass, which learned potentials quenched from the melt and DFT then relaxed. One cell's values scatter about the glass's. Springs kept the hot anions from pairing. So fast a quench leaves more disorder than a real glass has, and the composition may really crystallise or unmix. VASP then calculated the cells in r²SCAN+rVV10 at one k-point, without spin. A cell counts as relaxed if no force is over 0.15 eV/Å. A learned potential proposes how the ions follow a strain or a field, and directions in which it slides are pinned. That can leave one cell's modulus a fifth too high. The moduli are Voigt's averages, an upper bound. Neighbours are counted within 1.32 times the cation's usual distance to its three nearest anions, and their means are over the cations. The mean bond length averages each kind of bond's median. The formation energy is from the elements' crystals and molecules, whose runs had their own cutoff and k-meshes, with no correction. The electrons' responses are plain r²SCAN's. The spectrum is of independent electrons on a finer mesh, with the empty bands raised by HSE06's shift. Tauc's line is fitted where α is 30,000 to 200,000 per cm, and no gap is given where it ends well below the cells' lowest transitions. The index is at 633 nm, from ε∞ in a finite field, with that spectrum's dispersion.", "check_against_measurements": {"summary": "Against measurements on dense films and bulk glasses of oxides and oxynitrides, this method's mean error, and its root-mean-square error in a change, were: density 1% low and 5% (45 cases); Young's modulus 18% low and 21% (29 cases); index 1% high and 3% (34 cases); dielectric constant κ 3% low and 37% (76 cases); Tauc gap 13% low and 23% (31 cases, and 1 with no value). Over amorphous materials of all sorts, they were 1% high and 2% for 50 bond lengths, and 1% high and 13% for 53 coordination numbers. No formation energy or thermal conductivity was compared.", "properties": {"density": {"bar": "met", "least_change_taken_as_resolved": "12%"}, "Young's modulus": {"bar": "missed, with an error in a change of 21% (23% among films), against a bar of 11% and 64% for predicting no change", "least_change_taken_as_resolved": "26%"}, "refractive index": {"bar": "missed, with an error in a change of 4.1% among films, against a bar of 3.5% and 19% for predicting no change", "least_change_taken_as_resolved": "7%"}, "dielectric constant κ": {"bar": "missed, with an error in a change of 37% (45% among films), against a bar of 15% and 90% for predicting no change", "least_change_taken_as_resolved": "57%"}, "mean bond length": {"bar": "missed, with an error in a change of 2.7% among films, against a bar of 2% and 22% for predicting no change", "least_change_taken_as_resolved": "4%"}, "mean coordination number": {"bar": "missed, with an error in a change of 13% (15% among films), against a bar of 10% and 69% for predicting no change", "least_change_taken_as_resolved": "17%"}}}, "atoms_in_the_cell": {"In": 18, "O": 63, "Sn": 18}, "density_g_per_cm3": 6.765, "youngs_modulus_gpa": 119.443, "mean_coordination": 5.861, "mean_bond_length_angstrom": 2.109, "formation_energy_ev_per_atom": -1.774, "bulk_modulus_gpa": 125.881, "shear_modulus_gpa": 44.507, "failures": [], "structure_from_the_learned_potential": {"cubic_cell_side_angstrom": 10.871, "positions_angstrom": {"In": [[3.283, 7.098, 3.651], [4.785, 1.272, 7.73], [10.62, 2.396, 4.18], [9.078, 10.098, 5.157], [7.036, 9.493, 2.482], [6.528, 4.214, 7.998], [1.483, 8.096, 6.408], [4.416, 0.978, 3.872], [7.84, 5.316, 1.844], [1.634, 9.705, 2.739], [7.09, 3.644, 5.114], [7.126, 7.052, 5.15], [9.148, 1.838, 7.896], [1.312, 5.709, 8.705], [5.003, 4.089, 2.694], [0.419, 4.855, 1.348], [4.325, 6.072, 6.546], [9.128, 7.744, 8.2]], "O": [[10.834, 6.696, 7.277], [2.584, 4.13, 9.252], [8.004, 3.252, 9.293], [1.55, 10.047, 7.341], [6.053, 0.872, 1.327], [5.512, 10.229, 7.145], [6.924, 5.65, 10.633], [10.588, 8.652, 5.463], [7.989, 0.687, 9.253], [1.063, 3.668, 2.954], [3.711, 5.141, 4.255], [5.392, 3.137, 9.618], [5.462, 0.491, 9.627], [0.54, 0.83, 2.258], [9.351, 4.382, 0.76], [0.012, 4.074, 5.479], [6.631, 5.257, 3.492], [3.553, 0.392, 5.714], [5.086, 7.541, 4.834], [6.286, 5.356, 6.131], [7.203, 8.484, 9.25], [8.715, 3.072, 3.658], [8.242, 8.381, 3.945], [5.509, 10.097, 4.024], [2.802, 1.525, 8.045], [3.193, 0.142, 2.174], [8.242, 0.412, 6.644], [2.969, 9.67, 10.277], [8.638, 1.729, 0.84], [7.627, 7.555, 1.431], [4.358, 6.864, 10.616], [3.738, 4.569, 1.162], [2.744, 8.045, 1.956], [7.868, 8.571, 6.654], [2.596, 8.956, 4.526], [9.598, 6.921, 10.182], [4.982, 5.537, 8.459], [8.503, 3.44, 6.646], [1.245, 6.438, 4.311], [3.118, 1.644, 0.02], [1.441, 6.065, 0.058], [6.015, 2.387, 3.86], [10.475, 4.449, 8.698], [8.828, 9.798, 0.848], [0.507, 0.615, 10.108], [8.237, 5.785, 8.032], [1.761, 7.768, 8.947], [3.569, 2.602, 2.993], [8.228, 0.178, 3.348], [8.995, 6.03, 5.136], [1.961, 2.453, 5.12], [9.917, 6.346, 2.274], [3.529, 8.008, 6.853], [6.712, 3.395, 1.378], [5.844, 2.695, 6.74], [2.36, 5.383, 6.701], [0.342, 1.988, 7.847], [0.876, 2.982, 0.378], [9.92, 9.556, 8.614], [0.613, 8.958, 0.296], [10.816, 0.63, 5.219], [10.66, 8.786, 2.744], [5.509, 9.166, 0.954]], "Sn": [[4.342, 10.816, 0.371], [9.755, 8.03, 0.989], [6.822, 1.937, 10.491], [4.298, 4.753, 10.175], [0.942, 9.678, 9.224], [4.419, 9.364, 5.628], [1.596, 0.997, 6.453], [1.652, 2.329, 9.477], [9.743, 5.022, 6.763], [2.539, 7.76, 0.014], [10.206, 7.286, 4.073], [2.149, 2.138, 1.738], [7.514, 1.878, 2.557], [10.09, 0.423, 0.744], [1.885, 4.48, 4.923], [8.852, 5.032, 9.85], [6.263, 7.599, 10.735], [7.305, 10.075, 8.009]]}}, "structure_relaxed_by_dft": {"cubic_cell_side_angstrom": 10.856, "positions_angstrom": {"In": [[3.268, 7.078, 3.626], [4.787, 1.269, 7.722], [10.579, 2.39, 4.157], [9.101, 10.078, 5.138], [7.022, 9.492, 2.484], [6.518, 4.223, 7.998], [1.512, 8.074, 6.445], [4.407, 0.988, 3.873], [7.834, 5.297, 1.85], [1.624, 9.707, 2.793], [7.076, 3.648, 5.111], [7.12, 7.041, 5.123], [9.141, 1.835, 7.9], [1.304, 5.7, 8.694], [4.989, 4.089, 2.691], [0.432, 4.859, 1.362], [4.328, 6.073, 6.532], [9.109, 7.715, 8.189]], "O": [[10.801, 6.676, 7.27], [2.584, 4.128, 9.225], [7.992, 3.235, 9.289], [1.518, 10.04, 7.327], [6.04, 0.863, 1.343], [5.537, 10.222, 7.124], [6.902, 5.632, 10.605], [10.61, 8.626, 5.456], [7.972, 0.674, 9.25], [1.058, 3.647, 2.961], [3.717, 5.13, 4.254], [5.381, 3.142, 9.616], [5.442, 0.498, 9.628], [0.521, 0.834, 2.252], [9.348, 4.364, 0.769], [0.026, 4.037, 5.482], [6.614, 5.265, 3.492], [3.549, 0.371, 5.703], [5.082, 7.532, 4.801], [6.284, 5.363, 6.128], [7.169, 8.452, 9.213], [8.69, 3.095, 3.642], [8.244, 8.373, 3.931], [5.507, 10.088, 4.005], [2.805, 1.502, 8.056], [3.177, 0.138, 2.187], [8.272, 0.411, 6.621], [2.947, 9.67, 10.26], [8.622, 1.727, 0.84], [7.599, 7.531, 1.435], [4.341, 6.869, 10.609], [3.714, 4.583, 1.167], [2.719, 8.057, 1.953], [7.874, 8.547, 6.629], [2.594, 8.912, 4.549], [9.577, 6.904, 10.171], [4.958, 5.54, 8.443], [8.495, 3.414, 6.626], [1.239, 6.374, 4.216], [3.102, 1.64, 0.025], [1.43, 6.074, 0.052], [6.009, 2.383, 3.866], [10.467, 4.416, 8.692], [8.783, 9.771, 0.856], [0.477, 0.635, 10.084], [8.223, 5.755, 8.025], [1.736, 7.773, 8.914], [3.57, 2.6, 2.966], [8.242, 0.191, 3.345], [8.989, 6.004, 5.123], [2.059, 2.476, 5.159], [9.898, 6.332, 2.268], [3.574, 8.018, 6.881], [6.691, 3.395, 1.377], [5.819, 2.711, 6.731], [2.332, 5.455, 6.67], [0.349, 1.98, 7.822], [0.881, 3.002, 0.373], [9.871, 9.548, 8.617], [0.576, 8.96, 0.283], [0.002, 0.621, 5.168], [10.647, 8.771, 2.741], [5.496, 9.152, 0.949]], "Sn": [[4.325, 10.801, 0.379], [9.728, 8.009, 0.995], [6.806, 1.929, 10.48], [4.29, 4.755, 10.164], [0.921, 9.684, 9.206], [4.437, 9.347, 5.618], [1.615, 1.007, 6.441], [1.648, 2.334, 9.461], [9.732, 4.996, 6.751], [2.524, 7.766, 0.008], [10.208, 7.26, 4.07], [2.133, 2.133, 1.735], [7.498, 1.878, 2.555], [10.062, 0.403, 0.743], [1.89, 4.469, 4.912], [8.845, 5.007, 9.844], [6.251, 7.586, 10.718], [7.33, 10.056, 7.983]]}}, "run_times": ["melt and quench on the learned potential PET-MAD-S 1.6 (with VASP's single points, to correct its pressure), 6 runs (99 to 102 atoms): 2,643 to 7,240 s each on 16 vCPUs (AMD EPYC, Intel Xeon).", "r²SCAN+rVV10 relaxation in VASP, 6 runs (99 to 102 atoms): 523 to 2,543 s each on 16 vCPUs (AMD EPYC, Intel Xeon).", "r²SCAN response to a field in VASP, 4 runs (99 to 102 atoms): 2,006 to 3,496 s each on 16 vCPUs (AMD EPYC).", "r²SCAN+rVV10 force constants in VASP, 4 runs (99 to 102 atoms): 1,169 to 1,590 s each on 16 vCPUs (AMD EPYC, Intel Xeon).", "r²SCAN+rVV10 elastic constants in VASP, 6 runs (99 to 102 atoms): 1,419 to 2,255 s each on 16 vCPUs (AMD EPYC, Intel Xeon).", "HSE06 levels in VASP, 4 runs (99 to 102 atoms): 266 to 421 s each on 16 vCPUs (AMD EPYC, Intel Xeon).", "r²SCAN optical spectrum in VASP, 4 runs (99 to 102 atoms): 1,527 to 2,170 s each on 16 vCPUs (AMD EPYC, Intel Xeon)."]}